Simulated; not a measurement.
{"formula": "C26H18F8N4O8", "space_group": "P-1", "property": "relaxed structure and formation energy", "method": {"name": "r²SCAN+rVV10", "program": "dft", "known_error": "On molecular and organic crystals with hydrogen in our tests, none with a Hubbard U, it put 14 formation energies 0.1 eV per atom below their measured enthalpies, and made volumes 5% too small, on average. Its competing phases and elements may have used any of our builds. Put on one zero, their energies agreed within 0.13 meV per atom in nine of ten, but about one magnetic run in fifty ended in another state."}, "notes": ["The hull is built from a list of measured and predicted phases of these elements, in the same method. Most of those were relaxed by a learned potential and then loosely by DFT, which in a few left the potential's cell as it was.", "The formation energy leaves out zero-point energy, which matters with so much hydrogen, and in our tests those of compounds rich in N–H bonds lay 0.06 to 0.19 eV per atom below their measured enthalpies.", "The cohesive energy is relative to free atoms, and not to free molecules.", "An organic compound can lie far above the hull and still keep, since its bonds change only over high barriers.", "The groups are judged by their atoms' distances, and leave out bonds to metals.", "A label such as C1 counts that element's sites, in the structure's order.", "The formation energy is relative to graphite, H₂ molecules, O₂ molecules, N₂ molecules and F₂ molecules.", "Our list of phases has no other structure of this formula, so none was compared.", "In a crystal of molecules, the gap in r²SCAN+rVV10 was typically 35 to 45% narrower than by G₀W₀ in our tests."], "values": {"formation_energy_eV_per_atom": -0.538, "energy_above_hull_meV_per_atom": 287, "cohesive_energy_eV_per_atom": 5.09, "band_gap_eV": 3.46, "gap_is_direct": true, "least_direct_gap_eV": 3.46, "density_g_per_cm3": 1.85, "volume_Å3_per_atom": 9.33, "magnetic_order": "none", "covalent_groups_of_non_metals_per_formula_unit": {"C10H16N4": 1, "C8HF4O4": 2}, "dimensions_of_bonding": 0, "is_polar": false, "nearest_neighbours_Å": {"H–N": 1.04, "H–O": 1.05, "C–H": 1.07, "C–O": 1.22, "C–F": 1.33, "C–N": 1.33, "C–C": 1.36}, "neighbours": {"C1": "2 H at 1.09 Å (108° apart), 1 N at 1.46 Å and 1 C at 1.52 Å (N–C–C 112°)", "C2": "2 H at 1.09 Å (107° apart) and 2 C at 1.52 Å (C–C–C 111°)", "C3 and C9": "1 H at 1.07 to 1.08 Å, 1 C at 1.36 Å and 1 N at 1.37 to 1.38 Å (C–C–N 106 to 107°)", "C4": "1 H at 1.08 Å and 2 N at 1.33 Å (N–C–N 108°)", "C5, C6, C12 and C13": "1 F at 1.33 to 1.34 Å and 2 C at 1.39 Å", "C7 and C11": "2 O at 1.22 to 1.31 Å (125 to 128° apart) and 1 C at 1.50 to 1.52 Å", "C8 and C10": "3 C at 1.39 to 1.52 Å", "H1, H2, H3, H4, H5, H6 and H8": "1 C at 1.07 to 1.09 Å", "H7": "1 O at 1.05 Å, facing 1 O at 1.46 Å (O–H···O 172°)", "H9": "1 N at 1.04 Å, facing 1 O at 1.71 Å (N–H···O 148°)", "O1, O2 and O4": "1 C at 1.22 to 1.26 Å", "O3": "1 H at 1.05 Å and 1 C at 1.31 Å", "N1": "3 C (1 at 1.33, 1 at 1.38 and 1 at 1.46 Å)", "N2": "1 H at 1.04 Å and 2 C at 1.33 and 1.37 Å (C–N–C 109°)", "F1, F2, F3 and F4": "1 C at 1.33 to 1.34 Å"}, "lowest_mixture_of_other_formulas": [{"formula": "C", "share_of_atoms": 0.344}, {"formula": "NH4HF2", "space_group": "Pmna", "share_of_atoms": 0.333, "formation_energy_eV_per_atom": -1.183, "structure_is_from": "the Materials Project"}, {"formula": "CO2", "space_group": "Pa-3", "share_of_atoms": 0.188, "formation_energy_eV_per_atom": -1.384, "structure_is_from": "the Materials Project"}, {"formula": "NH4(HF)3F", "space_group": "R3c", "share_of_atoms": 0.125, "formation_energy_eV_per_atom": -1.365, "structure_is_from": "the Materials Project"}, {"formula": "N2", "space_group": "P4_2/mnm", "share_of_atoms": 0.01, "formation_energy_eV_per_atom": -0.047, "structure_is_from": "the Materials Project"}], "energy_above_that_mixture_meV_per_atom": 287}, "structure": {"cell": {"a": 6.944, "b": 9.612, "c": 9.495, "alpha": 92.73, "beta": 109.34, "gamma": 89.24}, "sites": [["C", "2i", 0.0346, 0.3023, 0.4776], ["C", "2i", 0.0718, 0.5613, 0.5085], ["C", "2i", 0.1646, 0.8894, 0.4574], ["C", "2i", 0.1912, 0.8743, 0.6947], ["C", "2i", 0.1981, 0.3541, 0.9729], ["C", "2i", 0.2196, 0.4973, 0.9724], ["C", "2i", 0.2389, 0.1309, 0.1146], ["C", "2i", 0.2723, 0.2833, 0.1046], ["C", "2i", 0.2867, 0.9949, 0.5376], ["C", "2i", 0.318, 0.5777, 0.1013], ["C", "2i", 0.3472, 0.7337, 0.1011], ["C", "2i", 0.3712, 0.3635, 0.2341], ["C", "2i", 0.3929, 0.5064, 0.2327], ["H", "2i", 0.0997, 0.3035, 0.3877], ["H", "2i", 0.1256, 0.5623, 0.4125], ["H", "2i", 0.1579, 0.2819, 0.5811], ["H", "2i", 0.1123, 0.8636, 0.3392], ["H", "2i", 0.1686, 0.8399, 0.7947], ["H", "2i", 0.2057, 0.5511, 0.6077], ["H", "2i", 0.2347, 0.949, 0.0169], ["H", "2i", 0.3595, 0.0779, 0.502], ["H", "2i", 0.3803, 0.0553, 0.7674], ["O", "2i", 0.2016, 0.0873, 0.2212], ["O", "2i", 0.2001, 0.7993, 0.0141], ["O", "2i", 0.2576, 0.0544, 0.0023], ["O", "2i", 0.4879, 0.2178, 0.8144], ["N", "2i", 0.106, 0.8162, 0.5578], ["N", "2i", 0.3018, 0.9828, 0.6841], ["F", "2i", 0.0959, 0.2878, 0.8437], ["F", "2i", 0.142, 0.5568, 0.8406], ["F", "2i", 0.4507, 0.3032, 0.3649], ["F", "2i", 0.4832, 0.5753, 0.363]], "relaxed_in": "r²SCAN+rVV10", "before_relaxation": {"source": "a measured one from the Crystallography Open Database", "space_group": "P-1", "cell": {"a": 7.303, "b": 9.623, "c": 9.742, "alpha": 94.02, "beta": 109.54, "gamma": 90.48}, "sites": [["C", "2i", 0.0252, 0.303, 0.4714], ["C", "2i", 0.0701, 0.5624, 0.5102], ["C", "2i", 0.1704, 0.8879, 0.4667], ["C", "2i", 0.191, 0.882, 0.6958], ["C", "2i", 0.1973, 0.3408, 0.9788], ["C", "2i", 0.2229, 0.483, 0.9763], ["C", "2i", 0.2346, 0.1215, 0.1173], ["C", "2i", 0.2654, 0.2757, 0.1071], ["C", "2i", 0.2873, 0.9947, 0.5436], ["C", "2i", 0.3197, 0.568, 0.1005], ["C", "2i", 0.3545, 0.7242, 0.0988], ["C", "2i", 0.3618, 0.3603, 0.232], ["C", "2i", 0.3885, 0.5017, 0.229], ["H", "2i", 0.0798, 0.3088, 0.3937], ["H", "2i", 0.1124, 0.5637, 0.426], ["H", "2i", 0.1313, 0.2899, 0.5608], ["H", "2i", 0.1362, 0.8651, 0.3667], ["H", "2i", 0.1742, 0.8557, 0.7809], ["H", "2i", 0.1839, 0.5531, 0.5957], ["H", "2i", 0.2534, 0.9622, 0.026], ["H", "2i", 0.3489, 0.0604, 0.5069], ["H", "2i", 0.3659, 0.0462, 0.7573], ["O", "2i", 0.185, 0.0815, 0.2139], ["O", "2i", 0.217, 0.7873, 0.0154], ["O", "2i", 0.2721, 0.0445, 0.0162], ["O", "2i", 0.4867, 0.2267, 0.8219], ["N", "2i", 0.1109, 0.8186, 0.5636], ["N", "2i", 0.299, 0.9892, 0.6857], ["F", "2i", 0.0986, 0.2684, 0.8523], ["F", "2i", 0.1518, 0.5373, 0.8459], ["F", "2i", 0.4366, 0.3042, 0.361], ["F", "2i", 0.4798, 0.5749, 0.3565]]}}, "measured": ["Measured at an unlisted temperature: a = 7.303 Å, b = 9.623 Å, c = 9.742 Å, α = 94.02°, β = 109.54° and γ = 90.48° (Wang et al., CrystEngComm, 2014; COD 7215737). The relaxed volume is 7.1% smaller. In the measured cell, the relaxed fractional coordinates put every atom but H within 0.21 Å of its measured place, and every H within 0.27 Å. A measured place of H is often rough, above all where it was found with X-rays, which hardly see H and put it too near the atom that it is bonded to."], "notes_on_the_results": {"notes": ["DFT reaches this structure both by itself and after a learned potential has taken the relaxation's first steps. No distortion of lower symmetry was looked for, except any that an order of spins or orbitals brings, so the crystal may be unstable against one.", "Its volume ends 7% smaller than in the measured structure from which it began. The calculation leaves out thermal and zero-point expansion.", "The strongest bonds, judged by their lengths, form separate C₁₀H₁₆N₄ and C₈HO₄F₄ groups, and the shortest contact between those is H–O at 1.46 Å. That joins two of one kind of part, and not parts of different kinds. Between atoms other than H it is O–O at 2.50 Å.", "No moments survive from a start with parallel spins.", "The band gap is direct, at the zone-boundary point k = (0, 0.5, −0.5). Here k is in the reciprocal axes of the conventional cell."]}, "run_times": {"relaxation_and_ground_state": ["The learned potential PET-MAD, first guess at the structure, which DFT may not use (64 atoms): 43 s on 4 vCPUs (Intel Xeon).", "r²SCAN+rVV10 single point, 2 runs (64 atoms, 18 k-points, spin-polarised): 14 to 19 s each on 16 vCPUs (AMD EPYC).", "r²SCAN+rVV10 relaxation, 4 runs (64 atoms): from 18 s (12 k-points, 7 steps) to 86 s (18 k-points, 15 steps) on 16 vCPUs, summing to 2.8 min.", "r²SCAN+rVV10 single point with band energies, 2 runs (64 atoms, 24 k-points): 20 s (bands at 16 k-points) and 49 s (bands at 77 k-points) on 16 vCPUs.", "Together these used 75 vCPU-minutes."]}}